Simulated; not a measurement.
{"formula": "Sc2ZrN3", "space_group": "Immm", "property": "surface energy and work function", "of": {"face": "(0 0 1)", "termination": "half a plane of ZrN, with ScN at 1.60 Å beneath it as cut"}, "method": {"name": "r²SCAN on a slab", "program": "dft", "known_error": "In our r²SCAN tests, work functions were 0.2 eV too low on average and up to 0.7 (37 faces of 16 crystals), and five elements' mean surface energies within 21% of measurement; compounds' are untested."}, "notes": ["The surface stress is rough: in our test on one face of a metal, it went from 0.8 to 1.9 N/m with the mesh and the thickness.", "The cut leaves half of one plane on each side, and a face that ends in a whole plane can have very different values.", "The slab is bare and stoichiometric. A learned potential (PET-OMat) chose its cut and starting positions, from which r²SCAN relaxed it. A reconstruction may have been missed, and no other thickness was tried."], "values": {"surface_energy_J_per_m2": 2.21, "work_function_eV": 2.04, "tensile_surface_stress_averaged_over_directions_N_per_m": 1.6, "outer_atoms_move_out_from_slab_middle_A": {"N": -0.12, "Zr": -0.22}}, "structure": {"cell": {"a": 3.202, "b": 4.521, "c": 9.598}, "sites": [["Sc", "4i", 0, 0, 0.3322], ["Zr", "2a", 0, 0, 0], ["N", "2d", 0.5, 0, 0.5], ["N", "4j", 0.5, 0, 0.1659]], "relaxed_in": "r²SCAN", "starting_structure": "a calculated one from the Alexandria database", "slab": {"atoms": 36, "thickness_A": 14.4, "surface_cell": {"a": 4.52, "b": 6.4, "gamma": 90.0}}}, "ground_state": {"method": "r²SCAN", "program": "dft", "energy_above_hull_meV_per_atom": 0, "magnetic_order": "none"}, "notes_on_the_results": {"notes": ["The cut breaks 34.5 Sc–Zr (3.19 to 3.20 Å), 13.8 Sc–N (2.27 Å), 13.8 Zr–N (2.26 Å), 6.9 Sc–Sc (3.22 Å) and 6.9 Zr–Zr (3.20 Å) bonds per nm², for the two new faces together."]}, "run_times": {"this_property": ["The learned potential PET-OMat, first guess at the structure, which DFT may not use (6 atoms): 8 s on 4 vCPUs (AMD EPYC).", "The learned potential PET-OMat, screening and relaxations of candidate slabs, 3 runs (at most 112 atoms): from 25 s (1 face) to 3.5 min (14 faces) on 16 vCPUs (AMD EPYC), summing to 4.4 min.", "r²SCAN relaxation in a fixed cell (30 atoms, 64 k-points, cell with vacuum, 6 steps): 29 s on 16 vCPUs (AMD EPYC).", "r²SCAN single point (30 atoms, 144 k-points, cell with vacuum): 29 s on 16 vCPUs (AMD EPYC).", "r²SCAN single point (6 atoms, 4,176 k-points): 28 s on 4 vCPUs (Intel Xeon 6975P-C).", "r²SCAN relaxation in a fixed cell, 4 runs (cell with vacuum): from 46 s (36 atoms, 48 k-points, 6 steps) to 2.9 min (48 atoms, 42 k-points, 6 steps) on 16 vCPUs, summing to 5.9 min.", "r²SCAN single point, 6 runs: from 26 s (36 atoms, 108 k-points, cell with vacuum) to 92 s (48 atoms, 90 k-points, cell with vacuum) on 16 vCPUs, summing to 5.0 min.", "r²SCAN single point (6 atoms, 2,720 k-points): 48 s on 4 vCPUs (AMD EPYC).", "Together these used 4.4 vCPU-hours.", "These runs were for 5 cuts of its faces together."]}}